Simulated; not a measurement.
{"formula": "NaLi3TiSe4", "space_group": "P-43m", "property": "band gap", "method": {"name": "HSE06, without phonons or spin–orbit coupling, but for the values that name the coupling", "program": "dft", "known_error": "In our tests on 150 semiconductors to which it gave 1 to 4 eV, HSE06 missed the measured gap by 0.3 eV on average, and was up to about 1 eV too narrow in ionic ones."}, "structure": {"cell": {"a": 6.121}, "sites": [["Na", "1a", 0, 0, 0], ["Li", "3c", 0, 0.5, 0.5], ["Ti", "1b", 0.5, 0.5, 0.5], ["Se", "4e", 0.276, 0.276, 0.276]], "relaxed_in": "r²SCAN+rVV10", "starting_structure": "a calculated one, made by putting other elements into a structure from the Materials Project or the Crystallography Open Database and relaxing it with the learned potential PET-OMat"}, "values": {"band_gap_eV": 3.15, "gap_type": "indirect", "valence_top_at": "M", "conduction_bottom_at": "X", "least_direct_gap_eV": 3.4, "least_direct_gap_at": "M", "band_gap_with_spin_orbit_eV": 3.14}, "ground_state": {"method": "r²SCAN+rVV10", "program": "dft", "energy_above_hull_meV_per_atom": 41, "band_gap_eV": 2.46, "magnetic_order": "none"}, "notes_on_the_results": {"notes": ["The gap with spin–orbit coupling is HSE06's, less the 0.01 eV that the coupling takes from the gap in r²SCAN on this structure."]}, "run_times": {"this_property": ["HSE06 single point with band energies (9 atoms, 54 k-points, bands at 2 k-points): 17 s on 16 vCPUs (Intel Xeon).", "r²SCAN single point, 2 runs (9 atoms): 6 s (256 k-points) and 11 s (54 k-points) on 4 vCPUs (Intel Xeon).", "r²SCAN single point with band energies, 2 runs (9 atoms, 54 k-points): 11 s (bands at 10 k-points) and 13 s (bands at 19 k-points) on 4 vCPUs (Intel Xeon).", "r²SCAN+SOC single point with band energies (9 atoms, 54 k-points, with a search for the band edges over many further k-points): 13 s on 16 vCPUs (AMD EPYC).", "Together these used 11 vCPU-minutes.", "Of these, the runs added for a study of the band edges with spin–orbit coupling (methods run: r²SCAN, r²SCAN+SOC) used 6.2 vCPU-minutes.", "A calculation may also rest on runs that weren't added for it."]}}